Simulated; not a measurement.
{"material": "amorphous SiO₂/largely crystalline HfO₂ with an oxide layer of 75% Sc and 25% Sm", "family": "dipole layers between amorphous silica and largely crystalline hafnia", "design": {"dopant": "Sm", "codopant": "Sc", "share": 75}, "added_cations_1e14_per_cm2": {"Sc": 5.44, "Sm": 1.81}, "method": "Learned potentials made this structure. NEP89 quenched the two films, and PET-MAD relaxed them, and then, with every mass set to 25 u, melted the middle of the stack at 5000 K, held it at 3200 K for 4.5 ps, cooled it to 1400 K in 9 ps and then to 100 K, and relaxed it. r²SCAN in our DFT code at 500 eV (PAW, Γ point, dipole correction) then relaxed it for up to 12 steps, towards 0.12 eV/Å. Atoms tagged 0 stayed where the potentials put them, and those tagged 2 moved as one body. The undoped stacks' and crystalline oxides' values were calculated beforehand in our DFT code, with the same PAW files. A threshold shift is the vacuum step of a blank, which is the same stack with a layer of HfO₂, less this stack's. The learned potential is poor for open 4f shells, so it melted Y in place of Sm, and only the DFT relaxation tells the two apart. There Sm is trivalent, with its 4f electrons held in the core, so their levels are left out of the gap.", "check_against_measurements": "This method missed its check: for six elements, differences between mean shifts were 0.32 V off, where 0.25 was allowed and predicting no change gives 0.44. That supports a large change's direction, and not its size. The other quantities are unchecked. Measured with Sc alone, in other stacks: −0.05 V for a whole film of its oxide, with fixed charge taken out (Adachi et al., ECS Transactions 11(4), 157, 2007). No measured shift was compared for Sm.", "limits": "There is no silicon channel, gate metal or fixed charge, and the layer was put at the interface by hand. The potentials have no explicit long-range electrostatics. PET-MAD's energies favour large dipoles more than r²SCAN's do, so it probably exaggerates differences between layers. The slab's free faces can set its gap. The melt's height is fixed by an assumed volume for each oxide, which the added thickness mostly repeats.", "note": "This is one small glass. Its step scatters from glass to glass by 0.6 to 1.2 V, depending on the layer, so only the mean of many is a prediction. A state's shares are as our DFT code divides it among the atoms, and another division would give other shares.", "caution": "Some of these results are doubtful; see the notes after them.", "zero_of_the_shifts": "The blank only adds HfO₂ to HfO₂, which should shift nothing, yet its vacuum step lies 0.26 ± 0.05 V from that of the stack with no layer, for an unknown cause. So the zero of these shifts is unsure by about that much, and those from the blank were mostly more negative than the measured ones. This layer's mean shift is negative from the blank and positive from the stack with no layer, so the calculation doesn't show which way it moves a threshold.", "threshold_shift_of_all_cells_V": {"mean": -0.193, "standard_error": 0.064, "cells": 128, "mean_from_the_stack_with_no_layer": 0.072}, "r2SCAN": {"vacuum_step_hafnia_less_silica_eV": -1.123, "slab_gap_eV": 4.608, "highest_filled_state_shares": {"O": 0.95, "Si": 0.0, "Hf": 0.04, "Sc": 0.0, "Sm": 0.0}, "lowest_empty_state_shares": {"O": 0.41, "Si": 0.0, "Hf": 0.58, "Sc": 0.01, "Sm": 0.0}, "threshold_shift_V": 0.157, "largest_force_left_eV_per_angstrom": 0.084, "dopants": {"Sc": {"effective_coordination_number": 4.63, "oxygen_bond_angstrom": 2.06, "share_of_its_oxygens_on_Si": 0.45, "share_of_its_oxygens_on_Hf": 0.45}, "Sm": {"effective_coordination_number": 4.85, "oxygen_bond_angstrom": 2.325, "share_of_its_oxygens_on_Si": 0.55, "share_of_its_oxygens_on_Hf": 0.36}}, "Si_O_Si_bridges": 42, "oxygens_on_one_Si": 12, "O_O_bonds": 0}, "HSE06_on_that_structure": {"vacuum_step_hafnia_less_silica_eV": -1.184, "slab_gap_eV": 5.709}, "structure_from_the_learned_potentials": {"cell_angstrom": [10.5, 10.5, 29.0], "elements": "O Si Si Si O O O Si O O O O O O O Si O O Si Si O O Si O O Si O O Si O Si O Si O Si O O O Si O O O O O Si Si O O O Si O O O O Si O O Si O O O O O Si O Si O Si Si Si O O O O Hf O O O Hf Hf O Hf O Hf Hf O O Hf O O O O Hf O O O O Hf Hf O O O Hf O O Hf O O O O Hf O Hf Hf O O Hf Hf Hf O O O O O O O O O Hf O O Hf Hf Hf Hf O O O O Hf O O O O O O O O O O Sc O Sc Sc Sc O O O Sc O Sm Sc O Sm", "tags": "00010101100101010011101101110001011110000001000010010101011110101100010112121211111222221212111212222222112122211212121121221211112122121122211111111111111111111111", "positions_angstrom": [[7.743, 0.365, 5.73], [9.655, 6.299, 8.349], [7.18, 1.645, 6.605], [9.808, 7.688, 11.011], [1.966, 5.513, 5.932], [2.767, 3.991, 9.866], [10.245, 7.582, 7.564], [1.895, 9.159, 10.416], [0.821, 7.977, 10.526], [6.762, 8.245, 5.536], [7.498, 1.3, 8.183], [9.448, 0.977, 10.456], [8.402, 5.485, 7.698], [7.793, 0.776, 12.57], [0.429, 5.288, 8.27], [8.418, 2.133, 16.147], [3.124, 0.401, 6.957], [3.268, 7.054, 7.694], [1.092, 7.302, 14.718], [4.634, 3.575, 12.924], [6.364, 6.973, 12.15], [9.973, 4.476, 5.979], [5.152, 6.175, 11.493], [1.922, 8.03, 13.523], [5.882, 6.712, 7.523], [0.041, 5.328, 12.727], [9.111, 9.062, 11.498], [7.16, 10.172, 10.298], [1.796, 0.036, 7.826], [5.55, 1.588, 6.406], [4.544, 6.226, 8.281], [3.208, 8.818, 11.258], [3.195, 3.532, 8.373], [9.154, 6.828, 9.793], [2.068, 3.679, 11.277], [7.94, 0.563, 16.234], [1.398, 5.016, 11.896], [1.057, 1.199, 8.721], [6.973, 10.341, 8.732], [4.412, 6.795, 5.396], [4.245, 4.676, 7.899], [9.366, 8.758, 5.544], [4.045, 2.17, 8.482], [5.366, 4.555, 11.837], [7.913, 9.271, 6.125], [8.308, 4.665, 6.301], [7.144, 5.593, 5.497], [2.264, 9.379, 8.872], [3.637, 2.116, 17.803], [2.872, 6.86, 6.117], [5.365, 10.351, 8.374], [4.808, 6.369, 9.899], [7.734, 9.245, 7.774], [1.294, 0.019, 11.05], [6.051, 6.814, 5.911], [0.92, 2.588, 11.009], [7.751, 3.126, 6.275], [8.418, 0.026, 11.291], [7.793, 5.48, 14.362], [6.224, 5.612, 18.004], [0.514, 5.768, 14.308], [1.903, 3.441, 7.361], [9.869, 6.741, 12.304], [0.908, 4.65, 6.838], [3.178, 3.117, 12.34], [3.365, 8.165, 12.722], [0.64, 10.018, 6.855], [0.274, 8.526, 6.364], [4.538, 0.976, 7.524], [0.535, 1.221, 10.276], [1.712, 7.989, 5.726], [4.348, 9.177, 13.536], [8.923, 2.331, 17.705], [2.261, 5.626, 21.782], [10.146, 2.145, 19.449], [10.234, 2.131, 21.576], [7.251, 9.064, 14.164], [2.262, 9.126, 21.785], [4.797, 2.104, 19.5], [4.782, 5.638, 19.478], [6.32, 2.059, 18.164], [10.044, 5.578, 19.435], [3.538, 8.958, 17.734], [3.727, 9.125, 23.183], [6.392, 0.382, 22.081], [7.507, 2.133, 21.783], [4.979, 5.631, 21.599], [6.392, 7.38, 22.081], [9.29, 2.406, 14.862], [5.022, 0.379, 23.555], [0.97, 5.602, 17.986], [7.837, 3.882, 23.6], [10.086, 9.145, 19.43], [6.126, 3.897, 19.923], [0.879, 3.863, 19.902], [7.504, 9.132, 21.786], [3.62, 0.321, 19.557], [3.727, 2.125, 23.183], [8.984, 2.13, 23.164], [10.276, 7.381, 23.53], [7.836, 0.383, 23.598], [10.232, 5.63, 21.576], [3.726, 5.625, 23.181], [4.979, 9.131, 21.6], [0.885, 7.391, 19.881], [2.254, 0.352, 18.019], [2.579, 7.375, 23.599], [0.994, 9.135, 17.958], [2.579, 3.875, 23.599], [5.022, 7.377, 23.556], [1.147, 0.376, 22.064], [8.884, 0.431, 19.604], [2.166, 7.365, 18.203], [1.147, 3.875, 22.061], [0.877, 0.368, 19.891], [2.579, 0.375, 23.604], [7.386, 3.897, 18.218], [8.984, 5.629, 23.163], [2.236, 3.862, 18.095], [3.636, 3.894, 19.596], [10.277, 3.877, 23.532], [8.887, 7.32, 19.578], [10.274, 0.38, 23.531], [5.022, 3.879, 23.557], [6.128, 7.377, 19.902], [4.98, 2.132, 21.6], [6.11, 0.3, 19.963], [4.906, 7.24, 15.351], [4.752, 9.077, 19.474], [3.573, 7.365, 19.719], [2.262, 2.124, 21.785], [7.424, 7.354, 18.188], [1.146, 7.376, 22.061], [8.983, 9.13, 23.163], [7.39, 0.278, 18.299], [7.506, 5.631, 21.784], [1.083, 2.1, 17.988], [3.544, 5.75, 17.783], [7.837, 7.38, 23.598], [6.392, 3.881, 22.082], [10.232, 9.13, 21.576], [2.671, 3.895, 16.154], [8.721, 9.121, 17.81], [8.851, 3.884, 19.648], [7.724, 7.419, 16.118], [4.499, 4.288, 14.378], [5.324, 0.328, 15.36], [9.532, 4.13, 12.623], [8.756, 5.528, 17.653], [2.155, 7.134, 15.937], [9.092, 6.003, 15.664], [7.241, 3.283, 16.096], [3.705, 5.654, 15.721], [4.152, 9.264, 15.711], [8.583, 9.174, 15.634], [10.194, 7.95, 15.22], [5.544, 2.262, 13.287], [2.757, 0.32, 16.035], [6.049, 0.061, 13.542], [3.856, 6.639, 12.433], [4.027, 2.142, 15.654], [6.558, 7.149, 14.167], [6.193, 9.11, 17.983], [7.841, 3.364, 13.565]]}, "structure_after_r2SCAN": {"cell_angstrom": [10.5, 10.5, 29.0], "elements": "O Si Si Si O O O Si O O O O O O O Si O O Si Si O O Si O O Si O O Si O Si O Si O Si O O O Si O O O O O Si Si O O O Si O O O O Si O O Si O O O O O Si O Si O Si Si Si O O O O Hf O O O Hf Hf O Hf O Hf Hf O O Hf O O O O Hf O O O O Hf Hf O O O Hf O O Hf O O O O Hf O Hf Hf O O Hf Hf Hf O O O O O O O O O Hf O O Hf Hf Hf Hf O O O O Hf O O O O O O O O O O Sc O Sc Sc Sc O O O Sc O Sm Sc O Sm", "tags": "00010101100101010011101101110001011110000001000010010101011110101100010112121211111222221212111212222222112122211212121121221211112122121122211111111111111111111111", "positions_angstrom": [[7.743, 0.365, 5.73], [9.655, 6.299, 8.349], [7.18, 1.645, 6.605], [9.825, 7.598, 11.017], [1.966, 5.513, 5.932], [2.783, 3.956, 9.868], [10.245, 7.582, 7.564], [1.911, 9.083, 10.406], [0.82, 7.915, 10.503], [6.762, 8.245, 5.536], [7.498, 1.3, 8.183], [9.482, 0.879, 10.452], [8.402, 5.485, 7.698], [7.852, 0.631, 12.583], [0.429, 5.288, 8.27], [8.657, 1.785, 16.014], [3.124, 0.401, 6.957], [3.268, 7.054, 7.694], [1.201, 7.044, 14.65], [4.687, 3.35, 12.798], [6.464, 6.67, 12.09], [9.973, 4.476, 5.979], [5.216, 5.952, 11.426], [1.99, 7.79, 13.446], [5.882, 6.712, 7.523], [0.055, 5.189, 12.65], [9.121, 8.962, 11.5], [7.179, 10.132, 10.291], [1.796, 0.036, 7.826], [5.55, 1.588, 6.406], [4.544, 6.226, 8.281], [3.223, 8.65, 11.206], [3.195, 3.532, 8.373], [9.143, 6.781, 9.796], [2.081, 3.607, 11.261], [8.102, 0.241, 16.087], [1.429, 4.966, 11.828], [1.057, 1.199, 8.721], [6.973, 10.341, 8.732], [4.412, 6.795, 5.396], [4.245, 4.676, 7.899], [9.366, 8.758, 5.544], [4.045, 2.17, 8.482], [5.372, 4.307, 11.664], [7.913, 9.271, 6.125], [8.308, 4.665, 6.301], [7.144, 5.593, 5.497], [2.264, 9.379, 8.872], [3.784, 1.758, 17.618], [2.872, 6.86, 6.117], [5.365, 10.351, 8.374], [4.838, 6.31, 9.879], [7.734, 9.245, 7.774], [1.341, -0.047, 11.053], [6.051, 6.814, 5.911], [0.937, 2.517, 11.01], [7.751, 3.126, 6.275], [8.456, -0.078, 11.277], [7.927, 5.194, 14.282], [6.395, 5.242, 17.863], [0.574, 5.529, 14.233], [1.903, 3.441, 7.361], [9.895, 6.628, 12.293], [0.908, 4.65, 6.838], [3.155, 3.01, 12.336], [3.42, 7.937, 12.637], [0.64, 10.018, 6.855], [0.274, 8.526, 6.364], [4.538, 0.976, 7.524], [0.567, 1.152, 10.283], [1.712, 7.989, 5.726], [4.426, 8.911, 13.455], [9.124, 1.967, 17.576], [2.432, 5.24, 21.636], [10.321, 1.773, 19.309], [10.405, 1.745, 21.429], [7.343, 8.752, 14.051], [2.432, 8.741, 21.638], [4.962, 1.742, 19.329], [4.954, 5.26, 19.332], [6.505, 1.702, 18.022], [10.212, 5.212, 19.299], [3.693, 8.597, 17.633], [3.898, 8.74, 23.036], [6.562, -0.003, 21.934], [7.678, 1.748, 21.636], [5.15, 5.246, 21.452], [6.562, 6.994, 21.934], [9.544, 2.06, 14.739], [5.193, -0.006, 23.408], [1.13, 5.242, 17.851], [8.008, 3.497, 23.453], [10.239, 8.774, 19.292], [6.298, 3.525, 19.776], [1.057, 3.49, 19.749], [7.675, 8.746, 21.639], [3.797, -0.033, 19.417], [3.898, 1.739, 23.036], [9.155, 1.745, 23.017], [10.447, 6.995, 23.383], [8.007, -0.002, 23.452], [10.403, 5.244, 21.429], [3.897, 5.24, 23.034], [5.15, 8.745, 21.453], [1.051, 7.007, 19.752], [2.4, -0.027, 17.911], [2.75, 6.989, 23.452], [1.151, 8.749, 17.845], [2.75, 3.49, 23.452], [5.193, 6.991, 23.409], [1.318, -0.01, 21.917], [9.053, 0.072, 19.472], [2.331, 6.995, 18.099], [1.318, 3.49, 21.914], [1.055, -0.007, 19.744], [2.75, -0.011, 23.457], [7.567, 3.534, 18.081], [9.155, 5.244, 23.016], [2.394, 3.494, 17.957], [3.807, 3.516, 19.45], [10.448, 3.492, 23.385], [9.054, 6.96, 19.449], [10.446, -0.006, 23.384], [5.193, 3.493, 23.41], [6.299, 7.007, 19.757], [5.151, 1.747, 21.453], [6.285, -0.076, 19.815], [5.02, 6.939, 15.268], [4.926, 8.711, 19.336], [3.748, 6.987, 19.596], [2.433, 1.738, 21.638], [7.582, 6.996, 18.067], [1.317, 6.991, 21.914], [9.154, 8.744, 23.016], [7.557, -0.079, 18.163], [7.677, 5.245, 21.637], [1.246, 1.725, 17.844], [3.706, 5.378, 17.651], [8.008, 6.994, 23.451], [6.562, 3.496, 21.935], [10.403, 8.744, 21.429], [2.725, 3.612, 15.993], [8.872, 8.771, 17.687], [9.021, 3.512, 19.516], [7.849, 7.096, 16.001], [4.696, 4.08, 14.248], [5.419, -0.002, 15.286], [9.586, 3.971, 12.473], [8.92, 5.188, 17.543], [2.293, 6.826, 15.83], [9.228, 5.689, 15.573], [7.5, 2.958, 15.96], [3.822, 5.341, 15.596], [4.276, 8.898, 15.636], [8.694, 8.856, 15.513], [10.327, 7.697, 15.175], [5.458, 1.948, 13.14], [2.792, -0.124, 15.902], [6.127, -0.258, 13.487], [3.926, 6.42, 12.362], [3.929, 1.766, 15.34], [6.677, 6.821, 14.102], [6.353, 8.753, 17.835], [7.938, 3.018, 13.47]]}, "notes_on_the_results": {"known_limit": "Where our DFT code holds a lanthanide's 4f shell in the core, it uses pslibrary's PAW files with an added f projector. That projector was set by agreement with VASP, so a repeat in VASP isn't wholly independent. "}, "run_times": ["melt and quench of 2 cells with the learned potential PET-MAD, 64 runs (164 atoms): 2,531 to 5,647 s each on 4 vCPUs (AMD EPYC, Intel Xeon).", "r²SCAN relaxation in our DFT code, 128 runs (164 atoms): 131 to 772 s each on 16 vCPUs (AMD EPYC, Intel Xeon).", "HSE06 single point in our DFT code, 4 runs (164 atoms): 539 to 1,003 s each on 16 vCPUs (AMD EPYC, Intel Xeon)."]}